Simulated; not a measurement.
{"material": "amorphous C₅₅H₃₃Si₁₂ at 2.372 g/cm³", "family": "covalent amorphous films", "design": {"base": "C", "second": "Si", "second_percent": 12, "third": "H", "third_percent": 33, "fourth": null, "fourth_percent": 0, "packing": 95}, "nominal_atomic_percent": {"C": 55.0, "H": 33.0, "Si": 12.0}, "method": "One cell of this glass, which learned potentials quenched from the melt and DFT then relaxed. One cell's values scatter about the glass's. Springs hindered gas molecules from forming while it was hot, and where there is Si they also hinder any O from bonding to C or H. The density is an input. So fast a quench leaves far more dangling bonds than a real film has, and the composition may really crystallise or unmix. VASP then calculated the cells in r²SCAN+rVV10 at one k-point, without spin. A cell counts as relaxed if no force is over 0.15 eV/Å. A learned potential proposes how the ions follow a strain or a field, and directions in which it slides are pinned. That can leave one cell's modulus a fifth too high. The moduli are Voigt's averages, an upper bound. Neighbours are counted within 0.4 Å of the sum of their covalent radii but not across four-membered rings, and their means are over the atoms other than hydrogen. The mean bond length averages each kind of bond's median, and leaves out bonds to hydrogen. The formation energy is from the elements' crystals and molecules, whose runs had their own cutoff and k-meshes, with no correction. The electrons' responses are plain r²SCAN's. The spectrum is of independent electrons on a finer mesh, with the empty bands raised by HSE06's shift. The index is at 633 nm, from ε∞ in a finite field, with that spectrum's dispersion. A defect's absorption can pull a cell's index below √ε∞.", "check_against_measurements": {"summary": "Against measurements on deposited films, at their measured densities, this method's mean error, and its root-mean-square error in a change, were: Young's modulus 15% high and 31% (9 cases, and 4 with no value); index 31% high and 76% (10 cases, and 7 with no value); dielectric constant κ 4% low and 23% (13 cases, and 1 with no value). Over amorphous materials of all sorts, they were 1% high and 2% for 50 bond lengths, and 1% high and 13% for 53 coordination numbers. The index did no better than predicting no change. No formation energy or thermal conductivity was compared.", "properties": {"Young's modulus": {"bar": "missed, with an error in a change of 31%, against a bar of 22% and 143% for predicting no change", "least_change_taken_as_resolved": "37%"}, "dielectric constant κ": {"bar": "missed, with an error in a change of 23%, against a bar of 15% and 40% for predicting no change", "least_change_taken_as_resolved": "27%"}, "mean bond length": {"bar": "missed, with an error in a change of 2.7% among films, against a bar of 2% and 22% for predicting no change", "least_change_taken_as_resolved": "4%"}, "mean coordination number": {"bar": "missed, with an error in a change of 13% (15% among films), against a bar of 10% and 69% for predicting no change", "least_change_taken_as_resolved": "17%"}}, "failed": {"refractive index": "an error in a change of 76%, against a bar of 3.5% and 18% for predicting no change"}}, "atoms_in_the_cell": {"C": 73, "H": 44, "Si": 16}, "density_g_per_cm3": 2.372, "youngs_modulus_gpa": 212.731, "mean_coordination": 3.64, "mean_bond_length_angstrom": 1.656, "formation_energy_ev_per_atom": 0.261, "pressure_gpa": 15.334, "bulk_modulus_gpa": 166.305, "shear_modulus_gpa": 82.658, "hse06_gap_between_levels_at_gamma_ev": 0.572, "failures": ["It gave no response to a field. The electrons didn't reach self-consistency."], "structure_from_the_learned_potential": {"cubic_cell_side_angstrom": 9.863, "positions_angstrom": {"C": [[7.199, 7.434, 1.314], [1.589, 9.479, 7.691], [7.851, 9.344, 7.308], [5.043, 6.194, 1.302], [6.403, 1.229, 1.947], [1.724, 2.217, 1.778], [3.658, 2.576, 0.111], [5.247, 4.391, 8.328], [4.744, 7.664, 6.953], [5.14, 2.958, 8.04], [7.49, 0.252, 6.055], [0.231, 3.13, 7.748], [2.217, 8.766, 2.026], [1.276, 7.758, 1.394], [4.309, 1.397, 2.969], [3.187, 8.432, 5.318], [9.433, 6.513, 4.232], [4.222, 2.158, 8.691], [5.359, 9.174, 8.752], [8.828, 0.203, 3.382], [3.137, 6.942, 9.834], [7.163, 8.453, 0.271], [9.549, 1.404, 3.257], [3.548, 6.288, 1.279], [5.732, 7.416, 1.844], [8.834, 9.78, 1.084], [8.083, 9.378, 9.835], [5.958, 2.338, 6.984], [0.596, 6.51, 2.1], [4.734, 8.952, 7.538], [1.623, 1.418, 9.364], [8.212, 0.146, 8.574], [8.604, 9.226, 2.318], [4.183, 3.548, 0.924], [7.172, 7.815, 3.783], [6.187, 8.206, 9.173], [3.464, 9.762, 5.718], [3.573, 1.089, 7.969], [8.097, 5.094, 1.146], [7.78, 3.695, 3.224], [9.463, 2.374, 4.369], [7.488, 6.221, 8.941], [5.726, 7.808, 3.33], [2.265, 4.783, 4.393], [1.808, 9.164, 3.398], [8.098, 7.815, 2.526], [2.053, 8.133, 4.45], [6.863, 3.085, 5.966], [9.223, 1.056, 8.463], [9.091, 4.188, 0.617], [9.306, 6.947, 2.882], [3.326, 3.212, 6.049], [4.053, 0.137, 6.939], [2.299, 0.741, 8.321], [0.261, 1.196, 9.534], [3.844, 7.41, 5.936], [8.222, 5.415, 7.952], [9.554, 1.79, 7.231], [0.613, 6.687, 9.2], [4.807, 4.424, 3.634], [1.736, 7.495, 9.839], [2.058, 3.839, 5.554], [5.552, 6.663, 7.481], [5.508, 5.271, 7.089], [9.729, 0.938, 0.969], [0.47, 1.584, 2.055], [7.342, 4.785, 2.333], [7.681, 6.23, 0.477], [2.336, 2.073, 0.492], [9.129, 3.803, 3.966], [3.274, 4.228, 3.409], [6.395, 7.012, 8.502], [5.608, 1.725, 3.111]], "H": [[3.968, 2.818, 5.261], [2.211, 8.623, 7.459], [2.313, 0.217, 3.666], [6.052, 1.766, 1.058], [4.986, 5.403, 4.084], [5.131, 7.133, 3.937], [4.333, 4.719, 8.816], [3.231, 6.841, 2.151], [5.234, 8.252, 1.346], [7.073, 5.686, 2.895], [7.462, 1.36, 2.015], [9.208, 3.283, 1.198], [1.789, 8.49, 9.438], [8.788, 8.798, 7.097], [6.414, 0.291, 5.902], [7.151, 8.541, 7.398], [3.265, 8.486, 2.011], [6.219, 0.174, 1.756], [3.115, 0.716, 5.126], [2.153, 9.641, 1.375], [7.552, 2.922, 8.776], [3.068, 2.382, 6.692], [3.283, 6.25, 9.004], [2.345, 4.633, 8.061], [5.321, 1.656, 6.418], [2.179, 7.165, 3.976], [5.33, 6.154, 0.256], [2.605, 5.741, 4.767], [0.381, 8.347, 1.228], [9.58, 7.204, 9.564], [3.814, 7.77, 9.638], [4.117, 0.621, 2.224], [3.898, 3.873, 6.663], [7.931, 2.841, 2.569], [4.794, 5.101, 6.299], [6.033, 4.6, 9.06], [5.322, 0.256, 9.264], [0.747, 9.153, 8.288], [5.243, 8.779, 3.444], [0.77, 9.407, 3.368], [6.575, 1.628, 7.548], [0.983, 2.889, 8.502], [3.676, 6.39, 5.647], [8.943, 4.307, 4.936]], "Si": [[7.178, 4.901, 6.433], [6.191, 3.187, 4.16], [1.36, 2.23, 4.921], [2.823, 4.603, 1.568], [0.723, 5.293, 0.641], [8.709, 3.814, 8.718], [8.324, 1.908, 5.849], [7.816, 6.658, 5.089], [5.464, 4.51, 1.855], [0.624, 5.179, 3.58], [0.812, 0.496, 6.267], [0.04, 6.358, 7.438], [1.261, 4.476, 7.04], [0.282, 7.874, 5.461], [8.156, 9.104, 4.756], [2.835, 2.438, 3.203]]}}, "structure_relaxed_by_dft": {"cubic_cell_side_angstrom": 9.863, "positions_angstrom": {"C": [[7.183, 7.436, 1.299], [1.596, 9.51, 7.703], [7.792, 9.355, 7.293], [5.051, 6.195, 1.276], [6.392, 1.225, 1.917], [1.751, 2.189, 1.806], [3.671, 2.551, 0.116], [5.266, 4.413, 8.331], [4.701, 7.654, 6.975], [5.173, 2.973, 8.081], [7.472, 0.274, 6.035], [0.255, 3.14, 7.738], [2.264, 8.748, 2.084], [1.314, 7.768, 1.416], [4.307, 1.357, 2.985], [3.126, 8.408, 5.35], [9.373, 6.475, 4.174], [4.241, 2.15, 8.708], [5.353, 9.17, 8.757], [8.799, 0.219, 3.363], [3.15, 6.979, 9.841], [7.173, 8.445, 0.247], [9.539, 1.401, 3.269], [3.551, 6.272, 1.261], [5.716, 7.428, 1.823], [8.814, 9.787, 1.076], [8.09, 9.367, 9.818], [5.967, 2.349, 7.0], [0.625, 6.505, 2.115], [4.715, 8.947, 7.544], [1.632, 1.404, 9.385], [8.21, 0.141, 8.559], [8.6, 9.225, 2.302], [4.217, 3.548, 0.895], [7.144, 7.833, 3.772], [6.182, 8.201, 9.163], [3.454, 9.734, 5.711], [3.589, 1.09, 7.972], [8.104, 5.093, 1.131], [7.809, 3.69, 3.235], [9.486, 2.372, 4.388], [7.497, 6.225, 8.916], [5.698, 7.84, 3.311], [2.306, 4.775, 4.394], [1.739, 9.121, 3.425], [8.084, 7.816, 2.5], [1.963, 8.106, 4.502], [6.855, 3.094, 5.958], [9.208, 1.057, 8.457], [9.119, 4.192, 0.607], [9.288, 6.937, 2.853], [3.402, 3.172, 5.99], [4.051, 0.129, 6.936], [2.315, 0.753, 8.333], [0.26, 1.194, 9.545], [3.751, 7.381, 6.006], [8.259, 5.446, 7.912], [9.546, 1.791, 7.233], [0.651, 6.672, 9.216], [4.818, 4.417, 3.605], [1.746, 7.516, 9.856], [2.124, 3.847, 5.571], [5.545, 6.669, 7.473], [5.496, 5.284, 7.071], [9.723, 0.953, 0.979], [0.483, 1.57, 2.074], [7.346, 4.758, 2.317], [7.682, 6.228, 0.463], [2.349, 2.04, 0.52], [9.152, 3.803, 3.968], [3.282, 4.186, 3.392], [6.395, 7.008, 8.491], [5.605, 1.718, 3.1]], "H": [[3.898, 2.612, 5.19], [2.193, 8.639, 7.459], [2.128, 0.22, 3.737], [5.963, 1.682, 1.015], [4.997, 5.412, 4.028], [5.073, 7.186, 3.918], [4.366, 4.735, 8.866], [3.247, 6.815, 2.15], [5.203, 8.256, 1.318], [7.071, 5.665, 2.879], [7.445, 1.444, 1.919], [9.225, 3.284, 1.191], [1.776, 8.507, 9.434], [8.696, 8.746, 7.099], [6.398, 0.34, 5.858], [7.035, 8.607, 7.377], [3.31, 8.455, 2.131], [6.278, 0.146, 1.796], [3.047, 0.678, 5.14], [2.239, 9.627, 1.434], [7.561, 2.963, 8.758], [3.17, 2.452, 6.761], [3.307, 6.321, 8.982], [2.388, 4.638, 8.106], [5.313, 1.679, 6.445], [2.092, 7.139, 4.028], [5.327, 6.186, 0.226], [2.679, 5.745, 4.7], [0.419, 8.361, 1.291], [9.58, 7.13, 9.591], [3.825, 7.822, 9.7], [4.117, 0.616, 2.199], [4.13, 3.847, 6.376], [7.97, 2.815, 2.607], [4.776, 5.158, 6.275], [6.085, 4.665, 9.011], [5.344, 0.258, 9.265], [0.743, 9.187, 8.293], [5.24, 8.831, 3.405], [0.689, 9.267, 3.29], [6.594, 1.65, 7.566], [1.007, 2.905, 8.494], [3.513, 6.352, 5.806], [8.996, 4.321, 4.937]], "Si": [[7.167, 4.902, 6.417], [6.196, 3.188, 4.164], [1.363, 2.247, 4.985], [2.84, 4.591, 1.573], [0.744, 5.288, 0.671], [8.738, 3.845, 8.7], [8.316, 1.92, 5.849], [7.799, 6.655, 5.074], [5.493, 4.525, 1.84], [0.66, 5.186, 3.598], [0.787, 0.487, 6.281], [0.104, 6.393, 7.423], [1.324, 4.482, 7.062], [0.215, 7.971, 5.506], [8.12, 9.112, 4.733], [2.829, 2.392, 3.261]]}}, "run_times": ["melt and quenches on learned NEPs in LAMMPS, and an anneal on PET-MAD-S 1.6, 6 runs (127 to 133 atoms): 4,499 to 6,171 s each on 4 vCPUs (Intel Xeon).", "r²SCAN+rVV10 relaxation in VASP, 4 runs (127 to 133 atoms): 420 to 836 s each on 16 vCPUs (AMD EPYC, Intel Xeon).", "r²SCAN response to a field in VASP, with no result: 3,375 s on 16 vCPUs (AMD EPYC).", "r²SCAN+rVV10 elastic constants in VASP, 4 runs (127 to 133 atoms): 607 to 1,584 s each on 16 vCPUs (AMD EPYC, Intel Xeon).", "HSE06 levels in VASP, 2 runs (127 to 133 atoms): 54 to 71 s each on 16 vCPUs (AMD EPYC, Intel Xeon).", "r²SCAN optical spectrum in VASP, 2 runs (127 to 133 atoms): 249 to 333 s each on 16 vCPUs (AMD EPYC).", "r²SCAN response to a field in VASP (127 atoms): 1,127 s on 16 vCPUs (Intel Xeon).", "r²SCAN+rVV10 force constants in VASP (127 atoms): 714 s on 16 vCPUs (Intel Xeon)."]}